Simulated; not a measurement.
{"formula": "In3AlAs4", "space_group": "P-43m", "property": "lattice thermal conductivity", "of": {"temperature_K": 600}, "method": {"name": "the phonons' Boltzmann equation with three-phonon, four-phonon and isotope scattering, and wave-like tunnelling between branches, on forces from r²SCAN+rVV10", "program": "The DFT code, phono3py 4.13 and FourPhonon 1.3, with our own scripts for the force constants", "known_error": "In our test of r²SCAN near 300 K on 44 crystals that are bonded in three dimensions, it lay typically 13% above single crystals' measured values and 50% above polycrystals', and one in ten was off by a factor of 2."}, "notes": ["The conductivity is the ordered model's. Scattering by disorder is left out, so the disordered alloy's may be several times lower, above all where it mixes unlike masses.", "The conductivity is a mean over directions, for the perfect lattice as it is at 0 K, whether or not that survives to this temperature.", "The force constants were fitted to the forces in 78 randomly displaced supercells, with Born charges found by perturbation theory with r²SCAN.", "The strongest bonds set the cubic forces' share, which says little of a loosely held atom.", "The carriers' medians are weighted by the heat that each mode carries, and that of the free path needn't be the product of the other two. These medians follow whichever modes still carry the heat, so more scattering can raise them.", "Branches are counted from the lowest at each wavevector.", "The phonons' mesh has 1,331 wavevectors, and a listed mode's share of the heat is that of all its equivalent wavevectors together. The modes nearest Γ also stand for the longer waves that the mesh misses, so their shares, and those of the lowest frequencies, depend on the mesh. The four-phonon rates are sampled at random, so the lifetime and share of a mode that is scattered mostly that way can be far off.", "Tunnelling between branches is in the conductivity, and is left out of the shares of the heat and of the medians. Tunnelling isn't calculated again for any figure in grains, with one isotope or without four-phonon scattering.", "The grains' walls are taken to scatter every phonon.", "Wavevectors q are in the reciprocal axes of the conventional cell."], "caution": "The crystal's structure or ground state is in some doubt; see the notes after the results.", "values": {"conductivity_W_per_m_K": 7.4, "isotopically_pure_conductivity_W_per_m_K": 7.4, "conductivity_in_100_nm_grains_W_per_m_K": 3.7, "lattice_thermal_diffusivity_mm2_per_s": 4.8, "isochoric_heat_capacity_MJ_per_m3_K": 1.53, "heat_carriers": {"median_free_path_nm": 120, "median_speed_km_per_s": 2.2, "median_lifetime_ps": 52, "percent_of_heat_capacity_that_carries_half_the_heat": 0.96}, "frequency_below_which_heat_is_carried_cm-1": {"50%": 38, "90%": 85}, "percent_of_heat_by_frequency_cm-1": {"0 to 20": 12, "20 to 40": 42, "40 to 60": 24, "60 to 80": 10, "80 to 100": 5, "100 to 120": 2, "120 to 140": 1, "over 140": 4}, "percent_of_heat_by_branch": {"1": 28, "2": 26, "3": 21, "4": 3, "5": 1, "6": 5, "7 to 24": 16}, "modes_that_carry_the_most_heat": [{"branch": 3, "at": "q = (1/11, 0, 0)", "equivalent_wavevectors": 6, "frequency_cm-1": 21, "speed_km_per_s": 4.2, "lifetime_ps": 170, "percent_of_heat": 6.6}, {"branch": 3, "at": "q = (1/11, 1/11, 0)", "equivalent_wavevectors": 12, "frequency_cm-1": 33, "speed_km_per_s": 4.4, "lifetime_ps": 88, "percent_of_heat": 6.4}, {"branch": 1, "at": "q = (2/11, 1/11, 0)", "equivalent_wavevectors": 24, "frequency_cm-1": 24, "speed_km_per_s": 2.4, "lifetime_ps": 110, "percent_of_heat": 3.8}, {"branch": 1, "at": "q = (1/11, 0, 0)", "equivalent_wavevectors": 6, "frequency_cm-1": 14, "speed_km_per_s": 2.6, "lifetime_ps": 230, "percent_of_heat": 3.5}, {"branch": 2, "at": "q = (1/11, 0, 0)", "equivalent_wavevectors": 6, "frequency_cm-1": 14, "speed_km_per_s": 2.6, "lifetime_ps": 230, "percent_of_heat": 3.5}, {"branch": 2, "at": "q = (1/11, 1/11, 0)", "equivalent_wavevectors": 12, "frequency_cm-1": 21, "speed_km_per_s": 2.7, "lifetime_ps": 97, "percent_of_heat": 2.8}, {"branch": 3, "at": "q = (2/11, 1/11, 0)", "equivalent_wavevectors": 24, "frequency_cm-1": 49, "speed_km_per_s": 3.9, "lifetime_ps": 31, "percent_of_heat": 2.7}, {"branch": 1, "at": "q = (1/11, 1/11, 0)", "equivalent_wavevectors": 12, "frequency_cm-1": 14, "speed_km_per_s": 1.9, "lifetime_ps": 200, "percent_of_heat": 2.7}], "heat_capacity_weighted_anharmonic_linewidth_percent_of_frequency": 1.6, "cubic_forces_at_classical_thermal_displacements_percent_of_harmonic": 25, "four_phonon_percent_of_heat_carrying_phonons_scattering": 24, "tunnelling_percent_of_conductivity": 2}, "structure": {"cell": {"a": 5.972}, "sites": [["In", "3c", 0, 0.5, 0.5], ["Al", "1a", 0, 0, 0], ["As", "4e", 0.2391, 0.2391, 0.2391]], "relaxed_in": "r²SCAN+rVV10", "starting_structure": "an ordered model of a disordered alloy, made by putting other elements into a structure from the Materials Project or the Crystallography Open Database and relaxing it with the learned potential PET-OMat"}, "ground_state": {"method": "r²SCAN+rVV10", "program": "dft", "energy_above_hull_meV_per_atom": 8, "magnetic_order": "none"}, "notes_on_the_results": {"notes": ["The conductivity would be 36% higher without four-phonon scattering, and 1% lower in the relaxation-time approximation.", "Our own correction for the longest sound waves, which phono3py's mesh samples poorly, gives 12% of the conductivity.", "A separate calculation of its harmonic spectrum, by frozen waves, found no imaginary mode at its own wavevectors.", "The remaining notes are on the crystal's structure and ground state.", "At its size, the gap in r²SCAN+rVV10 is typically 20 to 40% too narrow, by our tests, and can be under half the real one."]}, "run_times": {"this_property": ["Drawing of randomly displaced supercells: 1 s on 4 vCPUs (AMD EPYC).", "r²SCAN+rVV10 single point, 56 runs: from 7 s (32 atoms, 2×2×2 k-mesh) to 61 s (40 atoms, 2×2×2 k-mesh) on 16 vCPUs, summing to 13 min.", "r²SCAN+rVV10 single point, 26 runs: from 18 s (24 atoms, 2×2×2 k-mesh) to 31 s (40 atoms, 4 k-points) on 4 vCPUs (AMD EPYC), summing to 10 min.", "r²SCAN DFPT permittivity and Born charges with their ground state (8 atoms, 256 k-points, 256-point k-mesh for the density and further k-points of its own for the field's response): 22 s on 16 vCPUs (AMD EPYC).", "phono3py and FourPhonon, phonon Boltzmann transport with three-phonon scattering and randomly sampled four-phonon processes, after a fit of force constants to given forces (8 atoms, 1,331 three-phonon q-points): 61 s on 16 vCPUs (AMD EPYC).", "Together these used 4.5 vCPU-hours."]}}